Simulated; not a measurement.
{"formula": "Ba2NiFe10Sn2O22", "space_group": "P-3m1", "property": "lattice thermal conductivity", "of": {"temperature_K": 600}, "method": {"name": "the phonons' Boltzmann equation with three-phonon, four-phonon and isotope scattering but none by spins, and wave-like tunnelling between branches, on forces from r²SCAN+U", "program": "The DFT code, phono3py 4.13 and FourPhonon 1.3, with our own scripts for the force constants", "known_error": "In our test of r²SCAN near 300 K on 7 crystals with such strongly damped phonons, it was typically a factor of 1.4 from the measured value, and mostly too low. None of those was a metal or a magnet, or held hydrogen."}, "notes": ["The crystal is taken as perfectly ordered, and any mixing of its elements on one kind of site, as in a solid solution, would usually lower the conductivity, and greatly if their masses differ widely.", "The conductivity is a mean over directions, for the perfect lattice as it is at 0 K, whether or not that survives to this temperature.", "The force constants were fitted to the forces in 40 randomly displaced supercells, with Born charges found by perturbation theory with PBEsol+U, on the crystal as relaxed in that, with a U of 3.5 eV on Fe and 6.2 eV on Ni.", "The forces are those of the ferrimagnetic state that was calculated, at 0 K. Heat that the spins carry is left out, and so is their scattering of phonons. That scattering would lower the lattice's part, above all where the spins are disordered. In our test at 300 K, MnF₂, MnO and MnTe, and NiO and Fe₂O₃ with a U, came out at 0.7 to 1.4 times their measured conductivities, but Cr₂O₃ at 3.4 times.", "The strongest bonds set the cubic forces' share, which says little of a loosely held atom.", "The carriers' medians are weighted by the heat that each mode carries, and that of the free path needn't be the product of the other two. These medians follow whichever modes still carry the heat, so more scattering can raise them.", "Branches are counted from the lowest at each wavevector.", "The phonons' mesh has 147 wavevectors, and a listed mode's share of the heat is that of all its equivalent wavevectors together. The modes nearest Γ also stand for the longer waves that the mesh misses, so their shares, and those of the lowest frequencies, depend on the mesh.", "Tunnelling between branches is in the conductivity, and is left out of the shares of the heat and of the medians.", "An element's sites are numbered in the order in which the structure lists them.", "The heat capacity and the diffusivity too are the vibrations' alone.", "Wavevectors q are in the reciprocal axes of the conventional cell.", "The values leave out spin–orbit coupling.", "The remaining notes are on the crystal's structure and ground state.", "In our tests on oxides, the gap in r²SCAN with a U missed measured ones by 0.5 eV on average, and was about as often too wide as too narrow.", "r²SCAN+U can choose the wrong magnetic order, or give one to a crystal that really has none."], "caution": "Some of these results are doubtful; see the notes after them.", "values": {"conductivity_W_per_m_K": 2.5, "conductivity_by_axis_W_per_m_K": {"a": 2.9, "b": 2.9, "c": 1.7}, "isotopically_pure_conductivity_W_per_m_K": 2.5, "conductivity_in_100_nm_grains_W_per_m_K": 2.1, "conductivity_by_axis_within_one_100_nm_grain_W_per_m_K": {"a": 2.5, "b": 2.5, "c": 1.4}, "frequency_below_which_heat_is_carried_in_100_nm_grains_cm-1": {"50%": 62, "90%": 267}, "percent_of_heat_by_the_lowest_three_branches_in_100_nm_grains": 51, "lattice_thermal_diffusivity_mm2_per_s": 0.76, "isochoric_heat_capacity_MJ_per_m3_K": 3.27, "heat_carriers": {"median_free_path_nm": 21, "median_speed_km_per_s": 2.9, "median_lifetime_ps": 5.4, "percent_of_heat_capacity_that_carries_half_the_heat": 0.37}, "frequency_below_which_heat_is_carried_cm-1": {"50%": 60, "90%": 228}, "percent_of_heat_by_frequency_cm-1": {"0 to 50": 43, "50 to 100": 29, "100 to 150": 12, "150 to 200": 3, "200 to 250": 4, "250 to 300": 2, "300 to 350": 3, "over 350": 3}, "percent_of_heat_by_branch": {"1": 23, "2": 23, "3": 14, "4": 5, "5": 5, "6": 1, "7 to 111": 29}, "modes_that_carry_the_most_heat": [{"branch": 1, "at": "q = (1/7, 0, 0)", "equivalent_wavevectors": 6, "frequency_cm-1": 28, "speed_km_per_s": 3.2, "lifetime_ps": 19, "percent_of_heat": 8.4}, {"branch": 2, "at": "q = (1/7, 0, 0)", "equivalent_wavevectors": 6, "frequency_cm-1": 35, "speed_km_per_s": 3.5, "lifetime_ps": 15, "percent_of_heat": 7.8}, {"branch": 3, "at": "q = (1/7, 0, 0)", "equivalent_wavevectors": 6, "frequency_cm-1": 62, "speed_km_per_s": 5.5, "lifetime_ps": 5.7, "percent_of_heat": 7.2}, {"branch": 2, "at": "q = (1/7, 0, 1/3)", "equivalent_wavevectors": 6, "frequency_cm-1": 43, "speed_km_per_s": 3.4, "lifetime_ps": 16, "percent_of_heat": 6.9}, {"branch": 1, "at": "q = (1/7, 0, 1/3)", "equivalent_wavevectors": 6, "frequency_cm-1": 41, "speed_km_per_s": 3.2, "lifetime_ps": 11, "percent_of_heat": 3.9}, {"branch": 3, "at": "q = (0, 0, 1/3)", "equivalent_wavevectors": 2, "frequency_cm-1": 45, "speed_km_per_s": 5.3, "lifetime_ps": 10, "percent_of_heat": 3.9}, {"branch": 1, "at": "q = (0, 1/7, 1/3)", "equivalent_wavevectors": 6, "frequency_cm-1": 40, "speed_km_per_s": 3.1, "lifetime_ps": 9.2, "percent_of_heat": 3.1}, {"branch": 2, "at": "q = (0, 1/7, 1/3)", "equivalent_wavevectors": 6, "frequency_cm-1": 40, "speed_km_per_s": 3.1, "lifetime_ps": 8.8, "percent_of_heat": 3.0}], "heat_capacity_weighted_anharmonic_linewidth_percent_of_frequency": 4.2, "cubic_forces_at_classical_thermal_displacements_percent_of_harmonic": 23, "four_phonon_percent_of_heat_carrying_phonons_scattering": 13, "tunnelling_percent_of_conductivity": 30}, "structure": {"cell": {"a": 5.937, "c": 14.319}, "sites": [["Ba", "2d", "1/3", "2/3", 0.425], ["Ni", "1a", 0, 0, 0], ["Fe", "2c", 0, 0, 0.3751], ["Fe", "2d", "1/3", "2/3", 0.9534], ["Fe", "6i", 0.169, 0.831, 0.1704], ["Sn", "2d", "1/3", "2/3", 0.6802], ["O", "2c", 0, 0, 0.2408], ["O", "2d", "1/3", "2/3", 0.0879], ["O", "6i", 0.1584, 0.8416, 0.913], ["O", "6i", 0.1748, 0.8252, 0.5915], ["O", "6i", 0.4944, 0.5056, 0.2438]], "relaxed_in": "r²SCAN+U (U = 2.4 eV on Ni and 2.5 eV on Fe)", "starting_structure": "a calculated one from the Open Quantum Materials Database"}, "ground_state": {"method": "r²SCAN+U", "program": "dft", "energy_above_hull_meV_per_atom": 0, "magnetic_order": "ferrimagnetic", "kind_of_order_is_decided_in_this_method": false}, "notes_on_the_results": {"notes": ["The conductivity would be 11% higher without four-phonon scattering, and unchanged in the relaxation-time approximation.", "Our own correction for the longest sound waves, which phono3py's mesh samples poorly, gives 14% of the conductivity.", "The grains' walls are taken to scatter every phonon. The conductivity in grains includes 0.74 W/(m K) of tunnelling, which was calculated again with the walls' scattering added to the modes' widths. The values by axis within one grain include tunnelling.", "Tunnelling isn't calculated again for the mean values without four-phonon scattering and with one isotope of each element, but is held at 0.74 W/(m K).", "By the fitted force constants, the lowest optical mode at Γ is 61 cm⁻¹, moving the atoms mostly perpendicular to c, with 34% of its kinetic energy on Fe (22% on Fe3 and 10% on Fe1), 25% on Sn, 21% on O and 19% on Ba; and the lowest mode of the waves that double the cell, at A, is 31 cm⁻¹, moving the atoms mostly perpendicular to c, with 46% of its kinetic energy on Fe (30% on Fe3 and 11% on Fe2), 27% on O and 16% on Sn. Under 40 cm⁻¹ the fit can be off by tens of cm⁻¹, and can hide a weak instability. A mode can be low because its atoms are heavy, so these shares needn't show which atom is held most loosely.", "At 600 K its phonons are strongly damped. Heat then also shifts their frequencies, which is left out, and can change the value by a third or more.", "A separate calculation of its harmonic spectrum, by frozen waves, found no imaginary mode at its own wavevectors.", "The remaining notes are on the crystal's structure and ground state.", "The magnetic order is undecided, since the lowest states are too close to rank with confidence."]}, "run_times": {"this_property": ["Drawing of randomly displaced supercells: 3 s on 4 vCPUs (Intel Xeon).", "r²SCAN+U single point, 44 runs (spin-polarised): from 88 s (111 atoms, 6 k-points) to 8.1 min (185 atoms, 8 k-points) on 16 vCPUs (Intel Xeon), summing to 2.4 h.", "PBEsol+U single point (37 atoms, 36 k-points, spin-polarised): 50 s on 4 vCPUs (Intel Xeon).", "PBEsol+U single point (37 atoms, 144 k-points, spin-polarised): 52 s on 16 vCPUs (Intel Xeon).", "PBEsol+U relaxation (37 atoms, 36 k-points, spin-polarised, 5 steps): 29 s on 16 vCPUs (Intel Xeon).", "PBEsol+U single point with band energies, 2 runs (37 atoms, 144 k-points, spin-polarised): 34 s (bands at 8 k-points) and 65 s (bands at 34 k-points) on 16 vCPUs (Intel Xeon).", "PBEsol+U DFPT permittivity and Born charges with their ground state (37 atoms, 81 k-points, further k-points of its own for the field's response, spin-polarised): 7.1 min on 16 vCPUs (Intel Xeon).", "phono3py and FourPhonon, phonon Boltzmann transport with three-phonon scattering and randomly sampled four-phonon processes, after a fit of force constants to given forces (37 atoms, 147 three-phonon q-points): 5.9 min on 16 vCPUs (AMD EPYC).", "Together these used 43 vCPU-hours."]}}